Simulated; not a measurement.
{"property": "capture of carriers at a defect's level", "host": "monoclinic HfO₂", "formula": "HfO2", "space_group": "P2_1/c", "defect": "Mg on a site of Hf next to Sn on a site of Hf", "symbol": "Mg_Hf–Sn_Hf", "level": "(-2/-3)", "series": ["Capture at the levels of Mg_Hf–Sn_Hf in monoclinic HfO₂", "Capture at the (-2/-3) level of Mg_Hf in monoclinic HfO₂, alone and with a neighbouring defect", "Capture at the (-2/-3) level of Sn_Hf in monoclinic HfO₂, alone and with a neighbouring defect"], "method": "Every value is calculated by DFT, and not measured, in our plane-wave PAW DFT code. Each is under its method's name: the screened hybrid HSE06; DD-r²SCAN, which is r²SCAN with a share of 1/ε∞ = 0.22 of unscreened exact exchange; the middle-range hybrid HISS; or plain r²SCAN, whose gap is too narrow. The cell has 144 sites, on r²SCAN's lattice, with one mean-value k-point and smooth cutoffs centred on 510 eV (HSE06 and HISS) and 540 eV (DD-r²SCAN and r²SCAN). Each charge's start came from a search of many sites, shapes and spins in r²SCAN and HSE06, on an earlier build. HSE06 relaxed those starts. To find two states that a downhill path joins, one charge's structure is then given the other charge and relaxed. Each method relaxed both states at those spins, and followed each along the line through the minima, with closed shells kept unpolarised. Lower electronic states were searched for at both minima's structures, and not at the other points. The points take a looser SCF tolerance than the default, which moved a test's energy by under 0.2 meV. Where the carrier leaves its orbital on the defect, the difference of the two curves is extended as a straight line. Levels have Kumagai and Oba's correction (Phys. Rev. B 89, 195205), and count from that method's own band edges. The ions beyond the cell are added, as a second vibration that a point charge displaces, to the relaxation energies, Huang–Rhys factors, light, barriers and cross-sections. Cross-sections follow Alkauskas, Yan and Van de Walle (Phys. Rev. B 90, 075202), on each method's anharmonic curves. All take HSE06's electron–phonon coupling with the bands within 26 meV of the edge, uncorrected for the cell's charge, and a point charge's Sommerfeld factor at HSE06's harmonic mean mass. That analysis is by our own code. There is no spin–orbit coupling, dispersion term, vibrational entropy or narrowing of the gap by vibrations.", "lab_check": {"result": "This kind missed most of the marks that were set before it was compared with measurements. Only its levels passed. The figures are HSE06's, mostly for Si, Ge and GaN, and no gate oxide or silicon nitride was checked.", "levels": "Passed in HSE06 and DD-r²SCAN, and missed in the other two. 55 of 57 were found, and missed by 0.13 eV on average (10% of the gap), and by up to 0.67. DD-r²SCAN's missed by 0.13, HISS's by 0.18 and r²SCAN's by 0.28. Differences within a host missed by 0.14 eV, which is 90% of their mean size, though those over 0.2 eV had the right sign in 93% of pairs. The only three in oxides (Ga₂O₃ and ZnO) were all about 0.4 eV too shallow (34 to 71% of their depth). HSE06's gaps of GaN and AlN are 8% too narrow, and the other hybrids' 5 to 16% too wide. Oxides' gaps may be further off.", "relaxation_energies": "Missed. 20 were too large by 0.17 eV on average (53% of the measured mean), as an offset and not a factor, and the other hybrids' were larger still. In GaN about 0.07 eV of that comes from how the measured ones are defined. Changes within a host were good to 28%, and those over 0.1 eV had the right sign in 96% of pairs. Ten phonon energies were 37% too low, largely as they leave out the ions beyond the cell.", "light": "Missed. All 16 energies were too low, by 0.45 eV on average (17%; DD-r²SCAN's missed by 12% and HISS's by 11%) and by up to 1.3 in ZnO, though changes over 0.2 eV within a host all had the right sign. Ten widths in GaN were within 11% on average, but their order was unreliable.", "cross_sections": "Missed badly. 30 of 44 got a value. The 16 that release under three times their relaxation energy were off by a median factor of 10, and by up to 10⁵. The other 14 were off by a median factor of about 6,000, and by up to 10¹⁰ or more, nearly all too low, as were all 7 at attractive centres.", "barriers": "Missed. The cross-sections' own had a value for only 11, which missed by 0.02 eV on average, or as much as their size. Of the 16 classical barriers on the curves, 8 were under 0.1 eV, and the rest were 0.12 to 2.3 eV. So a high barrier or a small cross-section here doesn't show that the real capture is slow."}, "known_error": "A random sample, of 69 levels of 25 defects, was repeated in HSE06 in a cell about twice as large, at one k-point. In gaps over 2 eV the levels moved by 0.3% of the gap on average, the relaxation energies by 1.5% of their mean and the barriers by 5% of theirs. In narrower gaps those were 1.3%, 7% and 27%, the last mostly in a few cases. Cross-sections typically moved under twofold, but at worst by over 10⁵ (in Ge). By the later, fuller set of those repeats, about one in nine distances between the minima, and one in seven Huang–Rhys factors, moved by 10% or more. Searching 26 crossings in all coordinates changed their barriers by about 20% of their mean, and lowered 5 by over 0.1 eV. In a small cell, VASP's HSE06 repeated 172 sums of the two relaxation energies to 0.3% of their mean in the wider gaps, and to 0.5% in the narrower. In one more it ended in another electronic state, and was 55% higher. A barrier that rests on an extended curve is rough. Searching 61 defects again, with three times the random moves, found a lower state at 7 of their 183 stable charges (4%).", "definitions": "Q is the mass-weighted distance along the straight line from the higher charge's minimum (x = 0) to the lower's (x = 1). A charge's relaxation energy is its energy at the other's structure above its own minimum. Its phonon energy is from the cell's curvature along Q about that minimum, and its Huang–Rhys factor counts the phonons in its relaxation. A barrier on the curves is the least classical energy at which the two states meet, with the carrier at its band's edge. Tunnelling or a crossing off the line can make a real activation energy far lower, and a repulsive centre's field adds to it. Marcus's is (released − λ)²/4λ, for the mean relaxation energy λ, where the two are within twofold. A capture is inverted if it releases more than the final charge's relaxation energy. Light's energies are vertical ones, between the level and that band's edge. They're given where they lie in the gap and both charges keep the carrier on the defect, and don't show that it glows. A width is at half height, for a Gaussian. It takes one vibration along the line for all those in the cell, and so is narrower than they would give wherever soft and stiff ones both take part. A cross-section is for direct capture by many phonons alone, into one final structure, and is the coefficient over √(3kT/m), with the density-of-states mass. It leaves out capture through excited or hydrogen-like states, other vibrations, Auger capture and light, so a real one can be far larger. The carrier is taken to be in its band, though many oxides trap holes by themselves. A host's atom between the sites, with an empty site beside it, has sometimes just swung aside by about 1 Å, with its bonds whole. A small v is a vacancy.", "notes_with_values_in_HSE06_unless_they_name_another_method": ["In this host HSE06 traps a hole with no defect, about 0.11 eV from its band's edge. So a defect binds one only by as much as its level is deeper than that.", "Some of these results are doubtful; see the notes after them."], "band_gap_eV": {"HSE06": 5.72, "DD-r²SCAN": 6.58, "HISS": 6.58, "r²SCAN": 4.59}, "level_above_valence_band_eV": {"HSE06": 5.01, "DD-r²SCAN": 5.57, "HISS": 5.78, "r²SCAN": 4.23}, "distance_between_the_minima_u½Å": {"HSE06": 2.66, "DD-r²SCAN": 2.81, "HISS": 2.86, "r²SCAN": 2.53}, "longest_move_of_an_atom_Å": {"HSE06": 0.25, "DD-r²SCAN": 0.27, "HISS": 0.28, "r²SCAN": 0.23}, "part_of_each_relaxation_energy_from_ions_beyond_the_cell_eV": 0.28, "states": [{"charge": -2, "net_spin_μB": 0, "structure_in_HSE06": "One Sn lies on a 7-fold site of Hf, with 7 O at 1.99 to 2.51 Å. One Mg lies on a 7-fold site of Hf, with 7 O at 2.01 to 2.51 Å. Those two atoms are 3.79 Å apart.", "relaxation_energy_eV": {"HSE06": 1.42, "DD-r²SCAN": 1.54, "HISS": 1.62, "r²SCAN": 1.29}, "phonon_energy_meV": {"HSE06": 42, "DD-r²SCAN": 42, "HISS": 43, "r²SCAN": 41}, "Huang_Rhys_factor": {"HSE06": 31.0, "DD-r²SCAN": 33.0, "HISS": 35.0, "r²SCAN": 28.0}}, {"charge": -3, "net_spin_μB": 1, "structure_in_HSE06": "One Sn lies on a 7-fold site of Hf, with 6 O at 2.01 to 2.51 Å. One Mg lies on a 7-fold site of Hf, with 6 O at 2.01 to 2.27 Å. Those two atoms are 3.73 Å apart.", "relaxation_is_a_rough_one_from_an_extended_curve_in": "HSE06, DD-r²SCAN, HISS and r²SCAN", "relaxation_energy_eV": {"HSE06": 1.2, "DD-r²SCAN": 1.29, "HISS": 1.39, "r²SCAN": 0.98}, "phonon_energy_meV": {"HSE06": 33, "DD-r²SCAN": 33, "HISS": 34, "r²SCAN": 32}, "Huang_Rhys_factor": {"HSE06": 31.0, "DD-r²SCAN": 34.0, "HISS": 36.0, "r²SCAN": 25.0}}], "electron_capture": {"reaction": "Mg_Hf–Sn_Hf(-2) + e⁻ → Mg_Hf–Sn_Hf(-3)", "centre": "repulsive", "energy_released_eV": {"HSE06": 0.71, "DD-r²SCAN": 1.01, "HISS": 0.79, "r²SCAN": 0.35}, "barrier_rests_on_an_extended_curve_in": "HSE06, DD-r²SCAN and HISS", "barrier_on_the_curves_eV": {"HSE06": 0.06, "DD-r²SCAN": 0.02, "HISS": 0.08, "r²SCAN": 0.13}, "Marcus's_barrier_eV": {"HSE06": 0.07, "DD-r²SCAN": 0.03, "HISS": 0.08, "r²SCAN": 0.14}, "absorbed_light_that_frees_the_carrier_eV": {"HSE06": 2.13, "DD-r²SCAN": 2.55, "HISS": 2.42, "r²SCAN": 1.64}, "direct_multiphonon_cross_section_at_300_K_cm²": {"HSE06": 1.6e-18, "DD-r²SCAN": 8.2e-18, "HISS": 9.1e-19, "r²SCAN": 1.2e-19}, "its_range_among_the_hybrids_in_decades": 1.0, "in_HSE06": {"coupling_eV_per_u½Å": 0.068, "coupling_taken_at": "Mg_Hf–Sn_Hf(-3)", "Sommerfeld_factor_at_300_K": 0.00016, "coefficient_at_300_K_cm³_per_s": 1.5e-11, "cross_section_cm²": {"150 K": 7.2e-20, "450 K": 7.3e-18}, "its_activation_energy_near_300_K_eV": 0.11}}, "hole_capture": {"reaction": "Mg_Hf–Sn_Hf(-3) + h⁺ → Mg_Hf–Sn_Hf(-2)", "centre": "attractive", "energy_released_eV": {"HSE06": 5.01, "DD-r²SCAN": 5.57, "HISS": 5.78, "r²SCAN": 4.23}, "barrier_on_the_curves_eV": {"HSE06": "over 2.5", "DD-r²SCAN": "over 2.5", "HISS": "over 2.5", "r²SCAN": 2.19}, "Marcus's_barrier_eV": {"HSE06": "over 2.5", "DD-r²SCAN": "over 2.5", "HISS": "over 2.5", "r²SCAN": 2.11}, "emitted_light_eV": {"HSE06": 3.59, "DD-r²SCAN": 4.03, "HISS": 4.16, "r²SCAN": 2.95}, "its_width_at_0_K_eV": {"HSE06": 0.58, "DD-r²SCAN": 0.59, "HISS": 0.6, "r²SCAN": 0.56}, "doubts_on_the_cross_section": "In HSE06 the capture releases over three times its relaxation energy, where one vibration gives far too little, and other routes usually take over. The coupling along the line is very weak, as it is where symmetry forbids it, so other vibrations, or a band just past the edge, may carry the capture. An attractive centre often captures much faster through its hydrogen-like states.", "direct_multiphonon_cross_section_at_300_K_cm²": {"HSE06": "under 1e-24", "DD-r²SCAN": "under 1e-24", "HISS": "under 1e-24", "r²SCAN": "under 1e-24"}, "in_HSE06": {"coupling_eV_per_u½Å": 0.0001, "coupling_taken_at": "Mg_Hf–Sn_Hf(-3)", "Sommerfeld_factor_at_300_K": 45.0}}, "agreement_between_methods": {"the_level_lies": {"in the gap's upper half": "HSE06, DD-r²SCAN, HISS and r²SCAN"}, "the_lower_barrier_on_the_curves_is": {"the electron's": "HSE06, DD-r²SCAN, HISS and r²SCAN"}, "the_electron's_capture_is": {"not inverted": "HSE06, DD-r²SCAN, HISS and r²SCAN"}, "the_hole's_capture_is": {"inverted": "HSE06, DD-r²SCAN, HISS and r²SCAN"}, "range_of_λ_among_the_hybrids_as_percent_of_its_mean": 14}, "atoms_in_HSE06": {"orbital_that_takes_the_carrier": "By Löwdin's projections at x = 0.5 and one k-point, which can make like atoms differ, it has 46% on Sn1 (mostly s) and 6% on O4 (mostly p), and 5% on the half of the atoms that is furthest from the defect.", "bonds_and_near_distances_that_change_most_Å_from_-2_to_-3": ["O7–Sn1 2.157 → 2.511", "O4–Sn1 2.099 → 2.306", "O9–Sn1 2.206 → 2.379", "Hf1–O4 2.324 → 2.171", "O13–Mg1 2.515 → 2.648", "O12–Sn1 2.511 → 2.615"], "columns": "atom | place at x = 0, in Å from the defect's middle | move to x = 1, in Å | moments at x = 0 and 1, in μB | Bader charges likewise", "nearest_atoms": ["Sn1 | 1.36 1.28 -0.29 | -0.12 -0.02 0.04 | 0.00 0.41 | 2.60 2.06", "Mg1 | -1.36 -1.28 0.29 | -0.01 -0.04 0.04 | 0.00 0.00 | 1.77 1.77", "O1 | -0.33 0.27 -0.53 | -0.14 -0.01 0.00 | 0.00 0.07 | -1.39 -1.39", "O2 | 0.34 -2.33 0.53 | 0.02 0.00 0.01 | 0.00 0.00 | -1.39 -1.40", "O3 | 0.34 2.86 0.51 | -0.05 0.09 0.02 | 0.00 0.07 | -1.35 -1.35", "O4 | 2.12 -0.03 1.16 | 0.06 -0.15 0.13 | 0.00 0.09 | -1.38 -1.39", "O5 | 0.69 2.03 -2.14 | -0.01 0.00 -0.03 | 0.00 0.04 | -1.36 -1.36", "O6 | -0.68 -0.56 2.17 | 0.01 -0.01 0.02 | 0.00 0.00 | -1.38 -1.39", "O7 | 2.98 2.43 -1.14 | 0.16 0.12 -0.15 | 0.00 0.04 | -1.39 -1.40", "O8 | -2.11 -2.70 -1.23 | 0.00 0.01 0.00 | 0.00 0.00 | -1.43 -1.44", "O9 | 2.53 -0.20 -1.43 | 0.08 -0.07 -0.03 | 0.00 0.05 | -1.40 -1.39", "O10 | -2.56 -2.82 1.45 | 0.01 0.00 -0.01 | 0.00 0.00 | -1.42 -1.43", "O11 | -3.05 -0.09 1.24 | 0.01 -0.01 -0.01 | 0.00 0.00 | -1.44 -1.44", "O12 | 2.65 2.48 1.51 | 0.03 0.03 0.04 | 0.00 0.04 | -1.39 -1.39", "O13 | -2.67 -0.11 -1.51 | -0.07 0.03 -0.06 | 0.00 0.01 | -1.40 -1.39", "Hf1 | 0.97 -1.65 2.37 | 0.04 0.00 0.01 | 0.00 0.01 | 2.75 2.75", "Hf2 | 1.87 3.52 -2.82 | 0.03 -0.01 0.00 | 0.00 0.01 | 2.76 2.75", "Hf3 | 4.11 0.93 -2.39 | -0.01 0.01 0.01 | 0.00 0.02 | 2.76 2.76"]}, "curves_in_HSE06": {"columns": "x | Q in u½Å | the cell's energy in eV above its own minimum, of Mg_Hf–Sn_Hf(-2) | of Mg_Hf–Sn_Hf(-3). Brackets mark a point that the curve leaves out, as one charge's electrons are changing their state there or before it, and a dash one that wasn't obtained.", "points": ["-1.10 | -2.91 | 2.651 | –", "-0.85 | -2.26 | 1.442 | –", "-0.59 | -1.58 | 0.636 | –", "-0.33 | -0.87 | 0.173 | (1.270)", "0.00 | 0.00 | 0.000 | (0.850)", "0.25 | 0.66 | 0.085 | 0.513", "0.50 | 1.33 | 0.319 | 0.235", "0.75 | 1.99 | 0.676 | 0.059", "1.00 | 2.66 | 1.138 | 0.000", "1.38 | 3.68 | 2.021 | 0.138", "1.80 | 4.80 | 3.194 | 0.592", "2.25 | 5.97 | 4.633 | 1.391", "2.72 | 7.23 | 6.384 | 2.592"]}, "repeats": {"HSE06_in_96_sites_at_one_k_point": {"note": "A relaxation energy is a rough one, from an extended curve.", "level_above_valence_band_eV": 5.06, "distance_u½Å": 2.51, "relaxation_energies_eV": [1.39, 1.18], "barriers_eV": {"electron": 0.07, "hole": "over 2.5"}}, "HSE06_in_288_sites_at_one_k_point": {"note": "A relaxation energy is a rough one, from an extended curve.", "level_above_valence_band_eV": 5.02, "distance_u½Å": 2.73, "relaxation_energies_eV": [1.42, 1.17], "barriers_eV": {"electron": 0.06, "hole": "over 2.5"}, "cross_sections_at_300_K_cm²": {"electron": 1.2e-18, "hole": "under 1e-24"}}}, "host_crystal": {"primitive_cell_Å": ["5.1136 0.0000 -0.0068", "0.0000 5.1816 0.0000", "-0.8647 0.0000 5.2237"], "supercell_matrix": [[-1, 2, -1], [1, 2, 1], [2, -1, -1]], "nearest_image_Å": 12.4, "means_over_directions_in_r²SCAN": {"optical_permittivity": 4.55, "static_permittivity": 17.6, "mean_longitudinal_optical_phonon_meV": 83}, "masses_of_one_band_and_valley_in_HSE06": {"electron": {"density_of_states": 1.6, "harmonic_mean": 1.3}, "hole": {"density_of_states": 3.1, "harmonic_mean": 2.7}}}, "notes_on_the_results": {"notes_with_values_in_HSE06_unless_they_name_another_method": ["This Mg_Hf–Sn_Hf(-2) lies 0.04 eV above the lowest that was found at that charge. The level between the two charges' lowest states is at 5.05 eV from the valence band's edge.", "Mg_Hf–Sn_Hf(-3) is never the lowest charge (a negative U), by at least 0.23 eV: -2 and -4 are equal at 4.82 eV from the valence band's edge.", "In the search for starts this pair at -3 lay above its separated parts at every Fermi level, so there it isn't bound, and would last only while they can't move."]}, "run_times": ["HSE06 relaxation and search for lower electronic states in our DFT code, 3 runs (144 atoms): 28 to 37 s each on one H100.", "HSE06 in our DFT code: both charges' relaxations, the points of both curves, and the searches for lower electronic states, 3 runs (96 to 288 atoms): 141 to 720 s each on one H100.", "HSE06 relaxation of the perfect supercell, and band edges in the primitive cell, in our DFT code, 3 runs (96 to 288 atoms): 12 to 42 s each on one H200.", "HSE06 electron–phonon couplings with the band edges in our DFT code, 2 runs (144 to 288 atoms): 165 to 683 s each on one H100.", "DD-r²SCAN in our DFT code: both charges' relaxations, the points of both curves, and the searches for lower electronic states (144 atoms): 337 s on one H100.", "DD-r²SCAN relaxation of the perfect supercell, and band edges in the primitive cell, in our DFT code (144 atoms): 17 s on one H200.", "HISS in our DFT code: both charges' relaxations, the points of both curves, and the searches for lower electronic states (144 atoms): 293 s on one H100.", "HISS relaxation of the perfect supercell, and band edges in the primitive cell, in our DFT code (144 atoms): 49 s on one H200.", "r²SCAN in our DFT code: both charges' relaxations, the points of both curves, and the searches for lower electronic states (144 atoms): 2,122 s on 32 vCPUs (Intel Xeon Platinum 8259CL).", "r²SCAN relaxation of the perfect supercell, and band edges in the primitive cell, in our DFT code (144 atoms): 20 s on 32 vCPUs (AMD EPYC).", "HSE06 search for the two states' crossing in all coordinates, in our DFT code (144 atoms): 737 s on one H100.", "two points in the RPA on HSE06's orbitals in our DFT code, in the small cell, 2 runs (96 atoms): 279 to 1,970 s each on one H100."]}